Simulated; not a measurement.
{"formula": "BaF2", "space_group": "Fm-3m", "property": "the electronic and static permittivities, Born charges and optical vibrations at Γ", "method": {"name": "the dielectric response, starting from the crystal as relaxed in r²SCAN", "program": "our DFT code", "run_in": "r²SCAN", "as_run": ["Our DFT code calculated the response to a field and the vibrations at Γ by perturbation theory in r²SCAN, for the relaxed crystal."], "by_quantity": ["birefringence: r²SCAN, of the electrons alone, at long wavelengths; in size", "refractive index: r²SCAN, of the electrons alone, at long wavelengths"], "in_general": "Perturbation theory gives the electronic permittivity and, except in most magnets, the Born charges. Where it can't take the ground state's functional, another stands in. Harmonic vibrations give the ions' part. Against measurements, r²SCAN's electronic permittivity was typically 5% off (HSE06's 2%), at worst 31% high or 66% low, and the top frequency 3%. Across 120 crystals, r²SCAN's static permittivity was typically 4% off below 20, and 21% above. Our DFT code gives the electrons' response and force constants. A repeat uses VASP. Our own scripts take slopes where runs give only forces or Berry phases, impose symmetry and sum rules, find the modes, and apply Gonze and Lee's formulas."}, "notes": ["Our DFT code calculated the response to a field and the vibrations at Γ by perturbation theory in r²SCAN, for the relaxed crystal."], "values": {"electronic_permittivity": 2.27, "static_permittivity": 7.7, "refractive_index": 1.507, "birefringence": 0, "lowest_optical_vibration_at_Γ_in_cm⁻¹": 185, "highest_vibration_at_Γ_without_the_longitudinal_shift_in_cm⁻¹": 243, "highest_vibration_at_Γ_with_the_longitudinal_shift_in_cm⁻¹": 340}, "structure": {"cell": {"a": 6.195}, "sites": [["Ba", "4a", 0, 0, 0], ["F", "8c", 0.25, 0.25, 0.25]], "relaxed_in": "r²SCAN", "starting_structure": "a measured one from the Crystallography Open Database"}, "notes_on_the_results": {"notes": ["Electronic permittivity ε∞, with the ions held: 2.27. Well below the gap and above the vibrations, the mean gives a refractive index of 1.507.", "Born charges in e, as means over directions: Ba +2.58, F −1.29.", "Static permittivity, with the ions free and the cell held: 7.69. The ions' part comes from the vibration at 185 cm⁻¹, whose kinetic energy is 78% F and 22% Ba.", "Optical vibrations at Γ, without the longitudinal shift, in cm⁻¹: 185* (×3), 243 (×3). Those marked * are infrared-active. The lowest one's kinetic energy is 78% F and 22% Ba, and the highest one's 100% F. With the field that a long polar wave brings, the highest frequency in any direction is 340 cm⁻¹, and that vibration's kinetic energy is 78% F and 22% Ba."]}, "run_times": {"this_calculation": ["Our DFT code, r²SCAN DFPT Γ-point phonons, permittivity and Born charges with their ground state (3 atoms, 6×6×6 k-mesh): 10 s on 4 vCPUs (Intel Xeon)."]}}